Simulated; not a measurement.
{"formula": "Ta3VGa2C2", "space_group": "P3m1", "property": "Bader charges", "method": {"name": "r²SCAN, with Bader's analysis of the density", "program": "our DFT code", "known_error": "In our tests on over 100 crystals, our DFT code's and VASP's mean charges of an element differed by 0.01 e in the median, and by about 0.3 e at most, in perchlorates, where our DFT code's match a calculation with all the electrons."}, "notes": ["Sites are numbered by element in the order of the structure's list, and are given only where an element's atoms differ by 0.05 e or more.", "A Bader charge is not an oxidation state: in a salt it's usually smaller, and in an alloy it also counts how the atoms share the space.", "Our own script averages the atoms' charges, and gives any maximum of the density on a bond between two like atoms of a non-metal or metalloid to those atoms.", "Electrons between the atoms, as in an electride, count as an atom's unless the density has a maximum there.", "The values leave out spin–orbit coupling."], "caution": "The crystal's structure or ground state is in some doubt; see the notes after the results.", "structure": {"cell": {"a": 3.072, "c": 13.34}, "sites": [["Ta", "1a", 0, 0, 0], ["Ta", "1a", 0, 0, 0.3259], ["Ta", "1b", "1/3", "2/3", 0.5133], ["V", "1b", "1/3", "2/3", 0.8289], ["Ga", "1a", 0, 0, 0.6772], ["Ga", "1b", "1/3", "2/3", 0.1631], ["C", "1c", "2/3", "1/3", 0.4197], ["C", "1c", "2/3", "1/3", 0.9057]], "relaxed_in": "r²SCAN", "starting_structure": "a calculated one from the Open Quantum Materials Database"}, "values": {"mean_charges_e": {"Ta": 1.32, "V": 1.25, "Ga": -0.66, "C": -1.95}, "charges_of_unlike_sites_e": {"C1": -1.99, "C2": -1.91}, "mean_basin_volumes_Å3": {"Ta": 13.6, "V": 9.7, "Ga": 18.3, "C": 10.9}}, "ground_state": {"method": "r²SCAN", "program": "our DFT code", "energy_above_hull_meV_per_atom": 16, "magnetic_order": "antiferromagnetic", "kind_of_order_is_decided_in_this_method": false}, "notes_on_the_results": {"notes": ["The remaining notes are on the crystal's structure and ground state.", "The magnetic order is undecided, since the lowest states are too close to rank with confidence. Only some starts reach its moments, and DFT often gives such a metal moments that the real one lacks, so this one's may not be real."]}, "run_times": {"this_property": ["Our DFT code, r²SCAN single point with Bader charges (32 atoms, 256 k-points, spin-polarised): 6.3 min on 16 vCPUs (AMD EPYC)."]}}